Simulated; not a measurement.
{"property": "capture of carriers at a defect's level", "host": "hexagonal La₂O₃", "formula": "La2O3", "space_group": "P-3m1", "defect": "an interstitial H", "symbol": "H_i", "level": "(+1/0)", "series": ["Capture at the levels of H_i in hexagonal La₂O₃", "Capture at the (+1/0) level of H_i in hexagonal La₂O₃, alone and with a neighbouring defect", "Capture at the (+1/0) level of interstitials in hexagonal La₂O₃", "Capture at the (+1/0) level of interstitial H, in several hosts"], "method": "Every value is calculated by DFT, and not measured, in our plane-wave PAW DFT code. Each is under its method's name: the screened hybrid HSE06; DD-r²SCAN, which is r²SCAN with a share of 1/ε∞ = 0.225 of unscreened exact exchange; the middle-range hybrid HISS; or plain r²SCAN, whose gap is too narrow. The cell has 120 sites, on r²SCAN's lattice, with one mean-value k-point and smooth cutoffs centred on 510 eV (HSE06 and HISS) and 540 eV (DD-r²SCAN and r²SCAN). Each charge's start came from a search of many sites, shapes and spins in r²SCAN and HSE06, on an earlier build. HSE06 relaxed those starts. To find two states that a downhill path joins, one charge's structure is then given the other charge and relaxed. Each method relaxed both states at those spins, and followed each along the line through the minima, with closed shells kept unpolarised. Lower electronic states were searched for at both minima's structures, and not at the other points. The points take a looser SCF tolerance than the default, which moved a test's energy by under 0.2 meV. Where the carrier leaves its orbital on the defect, the difference of the two curves is extended as a straight line. Levels have Kumagai and Oba's correction (Phys. Rev. B 89, 195205), and count from that method's own band edges. The ions beyond the cell are added, as a second vibration that a point charge displaces, to the relaxation energies, Huang–Rhys factors, light, barriers and cross-sections. Cross-sections follow Alkauskas, Yan and Van de Walle (Phys. Rev. B 90, 075202), on each method's anharmonic curves. All take HSE06's electron–phonon coupling with the bands within 26 meV of the edge, uncorrected for the cell's charge, and a point charge's Sommerfeld factor at HSE06's harmonic mean mass. That analysis is by our own code. There is no spin–orbit coupling, dispersion term, vibrational entropy or narrowing of the gap by vibrations.", "lab_check": {"result": "This kind missed most of the marks that were set before it was compared with measurements. Only its levels passed. The figures are HSE06's, mostly for Si, Ge and GaN, and no gate oxide or silicon nitride was checked.", "levels": "Passed in HSE06 and DD-r²SCAN, and missed in the other two. 55 of 57 were found, and missed by 0.13 eV on average (10% of the gap), and by up to 0.67. DD-r²SCAN's missed by 0.13, HISS's by 0.18 and r²SCAN's by 0.28. Differences within a host missed by 0.14 eV, which is 90% of their mean size, though those over 0.2 eV had the right sign in 93% of pairs. The only three in oxides (Ga₂O₃ and ZnO) were all about 0.4 eV too shallow (34 to 71% of their depth). HSE06's gaps of GaN and AlN are 8% too narrow, and the other hybrids' 5 to 16% too wide. Oxides' gaps may be further off.", "relaxation_energies": "Missed. 20 were too large by 0.17 eV on average (53% of the measured mean), as an offset and not a factor, and the other hybrids' were larger still. In GaN about 0.07 eV of that comes from how the measured ones are defined. Changes within a host were good to 28%, and those over 0.1 eV had the right sign in 96% of pairs. Ten phonon energies were 37% too low, largely as they leave out the ions beyond the cell.", "light": "Missed. All 16 energies were too low, by 0.45 eV on average (17%; DD-r²SCAN's missed by 12% and HISS's by 11%) and by up to 1.3 in ZnO, though changes over 0.2 eV within a host all had the right sign. Ten widths in GaN were within 11% on average, but their order was unreliable.", "cross_sections": "Missed badly. 30 of 44 got a value. The 16 that release under three times their relaxation energy were off by a median factor of 10, and by up to 10⁵. The other 14 were off by a median factor of about 6,000, and by up to 10¹⁰ or more, nearly all too low, as were all 7 at attractive centres.", "barriers": "Missed. The cross-sections' own had a value for only 11, which missed by 0.02 eV on average, or as much as their size. Of the 16 classical barriers on the curves, 8 were under 0.1 eV, and the rest were 0.12 to 2.3 eV. So a high barrier or a small cross-section here doesn't show that the real capture is slow."}, "known_error": "A random sample, of 69 levels of 25 defects, was repeated in HSE06 in a cell about twice as large, at one k-point. In gaps over 2 eV the levels moved by 0.3% of the gap on average, the relaxation energies by 1.5% of their mean and the barriers by 5% of theirs. In narrower gaps those were 1.3%, 7% and 27%, the last mostly in a few cases. Cross-sections typically moved under twofold, but at worst by over 10⁵ (in Ge). By the later, fuller set of those repeats, about one in nine distances between the minima, and one in seven Huang–Rhys factors, moved by 10% or more. Searching 26 crossings in all coordinates changed their barriers by about 20% of their mean, and lowered 5 by over 0.1 eV. In a small cell, VASP's HSE06 repeated 172 sums of the two relaxation energies to 0.3% of their mean in the wider gaps, and to 0.5% in the narrower. In one more it ended in another electronic state, and was 55% higher. A barrier that rests on an extended curve is rough. Searching 61 defects again, with three times the random moves, found a lower state at 7 of their 183 stable charges (4%).", "definitions": "Q is the mass-weighted distance along the straight line from the higher charge's minimum (x = 0) to the lower's (x = 1). A charge's relaxation energy is its energy at the other's structure above its own minimum. Its phonon energy is from the cell's curvature along Q about that minimum, and its Huang–Rhys factor counts the phonons in its relaxation. A barrier on the curves is the least classical energy at which the two states meet, with the carrier at its band's edge. Tunnelling or a crossing off the line can make a real activation energy far lower, and a repulsive centre's field adds to it. Marcus's is (released − λ)²/4λ, for the mean relaxation energy λ, where the two are within twofold. A capture is inverted if it releases more than the final charge's relaxation energy. Light's energies are vertical ones, between the level and that band's edge. They're given where they lie in the gap and both charges keep the carrier on the defect, and don't show that it glows. A width is at half height, for a Gaussian. It takes one vibration along the line for all those in the cell, and so is narrower than they would give wherever soft and stiff ones both take part. A cross-section is for direct capture by many phonons alone, into one final structure, and is the coefficient over √(3kT/m), with the density-of-states mass. It leaves out capture through excited or hydrogen-like states, other vibrations, Auger capture and light, so a real one can be far larger. The carrier is taken to be in its band, though many oxides trap holes by themselves. A host's atom between the sites, with an empty site beside it, has sometimes just swung aside by about 1 Å, with its bonds whole. A small v is a vacancy.", "notes_with_values_in_HSE06_unless_they_name_another_method": ["In this host HSE06 traps a hole with no defect, about 0.29 eV from its band's edge. So a defect binds one only by as much as its level is deeper than that.", "Some of these results are doubtful; see the notes after them."], "band_gap_eV": {"HSE06": 5.24, "DD-r²SCAN": 6.03, "HISS": 5.89, "r²SCAN": 4.23}, "level_above_valence_band_eV": {"HSE06": 4.8, "DD-r²SCAN": 5.31, "HISS": 5.46, "r²SCAN": 4.03}, "distance_between_the_minima_u½Å": {"HSE06": 3.01, "DD-r²SCAN": 2.87, "HISS": 2.89, "r²SCAN": 2.52}, "longest_move_of_an_atom_Å": {"HSE06": 0.13, "DD-r²SCAN": 0.12, "HISS": 0.12, "r²SCAN": 0.11}, "part_of_each_relaxation_energy_from_ions_beyond_the_cell_eV": 0.31, "states": [{"charge": 1, "net_spin_μB": 0, "structure_in_HSE06": "One H lies between the sites, with 1 O at 0.97 Å.", "relaxation_energy_eV": {"HSE06": 1.03, "DD-r²SCAN": 1.07, "HISS": 1.09, "r²SCAN": 0.89}, "phonon_energy_meV": {"HSE06": 26, "DD-r²SCAN": 28, "HISS": 28, "r²SCAN": 28}, "Huang_Rhys_factor": {"HSE06": 33.0, "DD-r²SCAN": 32.0, "HISS": 33.0, "r²SCAN": 26.0}}, {"charge": 0, "net_spin_μB": 1, "structure_in_HSE06": "One H lies between the sites, with 1 O at 0.97 Å.", "relaxation_is_a_rough_one_from_an_extended_curve_in": "HSE06, DD-r²SCAN, HISS and r²SCAN", "relaxation_energy_eV": {"HSE06": 0.76, "DD-r²SCAN": 0.84, "HISS": 0.95, "r²SCAN": 0.68}, "phonon_energy_meV": {"HSE06": 24, "DD-r²SCAN": 27, "HISS": 27, "r²SCAN": 24}, "Huang_Rhys_factor": {"HSE06": 23.0, "DD-r²SCAN": 25.0, "HISS": 29.0, "r²SCAN": 20.0}}], "electron_capture": {"reaction": "H_i(+1) + e⁻ → H_i(0)", "centre": "attractive", "energy_released_eV": {"HSE06": 0.44, "DD-r²SCAN": 0.72, "HISS": 0.43, "r²SCAN": 0.19}, "barrier_rests_on_an_extended_curve_in": "HSE06, DD-r²SCAN, HISS and r²SCAN", "barrier_on_the_curves_eV": {"HSE06": 0.05, "DD-r²SCAN": 0.01, "HISS": 0.08}, "Marcus's_barrier_eV": {"HSE06": 0.06, "DD-r²SCAN": 0.02, "HISS": 0.09, "r²SCAN": 0.11}, "absorbed_light_that_frees_the_carrier_eV": {"HSE06": 1.47, "DD-r²SCAN": 1.79, "HISS": 1.52, "r²SCAN": 1.09}, "doubts_on_the_cross_section": "A value over 4.1e-14 cm² passes what s-wave scattering allows at 300 K, so it only shows that the capture is very fast.", "direct_multiphonon_cross_section_at_300_K_cm²": {"HSE06": 8.7e-14, "DD-r²SCAN": 3.2e-13, "HISS": 1.7e-14, "r²SCAN": 7.2e-15}, "its_range_among_the_hybrids_in_decades": 1.3, "in_HSE06": {"coupling_eV_per_u½Å": 0.049, "coupling_taken_at": "H_i(0)", "Sommerfeld_factor_at_300_K": 6.4, "coefficient_at_300_K_cm³_per_s": 9.9e-07, "cross_section_cm²": {"150 K": 1.2e-13, "450 K": 7.2e-14}, "its_activation_energy_near_300_K_eV": -0.01}}, "hole_capture": {"reaction": "H_i(0) + h⁺ → H_i(+1)", "centre": "neutral", "energy_released_eV": {"HSE06": 4.8, "DD-r²SCAN": 5.31, "HISS": 5.46, "r²SCAN": 4.03}, "barrier_on_the_curves_eV": {"HSE06": "over 2.5", "DD-r²SCAN": "over 2.5", "HISS": "over 2.5", "r²SCAN": "over 2.5"}, "Marcus's_barrier_eV": {"HSE06": "over 2.5", "DD-r²SCAN": "over 2.5", "HISS": "over 2.5", "r²SCAN": "over 2.5"}, "emitted_light_eV": {"HSE06": 3.77, "DD-r²SCAN": 4.24, "HISS": 4.37, "r²SCAN": 3.14}, "its_width_at_0_K_eV": {"HSE06": 0.47, "DD-r²SCAN": 0.48, "HISS": 0.49, "r²SCAN": 0.46}, "doubts_on_the_cross_section": "In HSE06 the capture releases over three times its relaxation energy, where one vibration gives far too little, and other routes usually take over. The coupling along the line is very weak, as it is where symmetry forbids it, so other vibrations, or a band just past the edge, may carry the capture.", "direct_multiphonon_cross_section_at_300_K_cm²": {"HSE06": "under 1e-24", "DD-r²SCAN": "under 1e-24", "HISS": "under 1e-24", "r²SCAN": "under 1e-24"}, "in_HSE06": {"coupling_eV_per_u½Å": 0.0022, "coupling_taken_at": "H_i(0)", "Sommerfeld_factor_at_300_K": 1.0}}, "agreement_between_methods": {"the_level_lies": {"in the gap's upper half": "HSE06, DD-r²SCAN, HISS and r²SCAN"}, "the_lower_barrier_on_the_curves_is": {"the electron's": "HSE06, DD-r²SCAN, HISS and r²SCAN"}, "the_electron's_capture_is": {"not inverted": "HSE06, DD-r²SCAN, HISS and r²SCAN"}, "the_hole's_capture_is": {"inverted": "HSE06, DD-r²SCAN, HISS and r²SCAN"}, "range_of_λ_among_the_hybrids_as_percent_of_its_mean": 13}, "atoms_in_HSE06": {"orbital_that_takes_the_carrier": "By Löwdin's projections at x = 0.5 and one k-point, which can make like atoms differ, it has 15% on La7 (mostly d), 14% on La2 (mostly d), 11% on La8 (mostly d), 11% on La10 (mostly d), 9% on La12 (mostly d) and 8% on La11 (mostly d), and 20% on the half of the atoms that is furthest from the defect.", "bonds_and_near_distances_that_change_most_Å_from_+1_to_0": ["La8–O10 2.779 → 2.959", "La7–O9 2.765 → 2.918", "La12–O13 2.781 → 2.900", "O11–La10 2.747 → 2.863", "La11–O12 2.732 → 2.842", "La9–O9 2.760 → 2.664"], "columns": "atom | place at x = 0, in Å from the defect's middle | move to x = 1, in Å | moments at x = 0 and 1, in μB", "nearest_atoms": ["H1 | 0.00 0.00 0.00 | 0.00 0.00 0.02 | 0.00 0.00", "O1 | -0.51 0.29 0.77 | -0.03 0.00 0.00 | 0.00 0.00", "O2 | 1.33 -0.77 -1.27 | -0.08 0.01 0.06 | 0.00 0.02", "La1 | -0.52 -2.22 -0.86 | -0.02 0.00 0.01 | 0.00 0.01", "La2 | 1.66 1.56 -0.86 | 0.04 -0.02 -0.04 | 0.00 0.14", "La3 | 1.55 -0.90 2.26 | 0.01 0.00 -0.02 | 0.00 0.01", "O3 | -2.39 -0.88 -1.45 | -0.01 -0.01 -0.01 | 0.00 0.00", "O4 | -0.44 2.50 -1.46 | -0.01 0.01 0.01 | 0.00 0.00", "La4 | -2.47 1.43 -0.85 | 0.01 -0.01 0.00 | 0.00 0.00", "La5 | -2.46 -0.91 2.25 | 0.00 0.00 0.00 | 0.00 0.00", "La6 | -0.45 2.58 2.26 | 0.00 0.00 -0.02 | 0.00 0.00", "O5 | 1.50 1.38 2.85 | 0.00 0.01 -0.03 | 0.00 0.00", "O6 | -0.44 -2.00 2.87 | 0.00 0.00 -0.01 | 0.00 0.00", "O7 | 1.57 1.44 -3.25 | -0.08 0.09 -0.03 | 0.00 0.03", "La7 | 3.42 -1.97 -0.78 | -0.02 0.06 -0.05 | 0.00 0.14", "La8 | 1.46 -0.84 -3.87 | 0.06 0.07 0.05 | 0.00 0.12", "O8 | 3.39 -1.95 -3.18 | -0.02 -0.11 -0.04 | 0.00 0.03", "La9 | 7.44 -4.29 2.21 | -0.01 0.01 0.00 | 0.00 0.00", "La10 | 5.49 1.40 -0.82 | -0.05 -0.05 -0.04 | 0.00 0.11", "La11 | 3.54 2.57 -3.95 | 0.01 -0.05 0.04 | 0.00 0.09", "O9 | 5.45 -3.14 0.69 | 0.06 -0.04 0.05 | 0.00 0.00", "O10 | 1.53 -3.13 -5.43 | -0.01 -0.07 -0.06 | 0.00 0.00", "O11 | 5.48 3.69 0.71 | 0.01 0.03 0.04 | 0.00 0.00", "La12 | 5.41 -0.87 -3.90 | -0.06 0.00 0.04 | 0.00 0.10", "O12 | 1.53 3.69 -5.43 | -0.02 0.04 -0.05 | 0.00 0.00", "O13 | 7.41 0.25 -5.47 | 0.05 0.01 -0.03 | 0.00 0.00"]}, "curves_in_HSE06": {"columns": "x | Q in u½Å | the cell's energy in eV above its own minimum, of H_i(+1) | of H_i(0). Brackets mark a point that the curve leaves out, as one charge's electrons are changing their state there or before it, and a dash one that wasn't obtained.", "points": ["-1.86 | -5.59 | 2.605 | (2.832)", "-1.37 | -4.12 | 1.403 | (1.680)", "-0.90 | -2.71 | 0.603 | (0.921)", "-0.44 | -1.32 | 0.141 | (0.492)", "0.00 | 0.00 | 0.000 | (0.356)", "0.25 | 0.75 | 0.046 | 0.281", "0.50 | 1.50 | 0.182 | 0.144", "0.75 | 2.25 | 0.408 | 0.039", "1.00 | 3.01 | 0.724 | 0.000", "1.48 | 4.46 | 1.582 | 0.157", "1.94 | 5.82 | 2.689 | 0.608", "2.41 | 7.24 | 4.137 | 1.404", "2.90 | 8.73 | 5.970 | 2.603"]}, "host_crystal": {"primitive_cell_Å": ["3.9352 0.0000 0.0000", "-1.9676 3.4080 0.0000", "0.0000 0.0000 6.1270"], "supercell_matrix": [[2, 4, 0], [2, -2, 0], [-1, -2, -2]], "nearest_image_Å": 13.6, "means_over_directions_in_r²SCAN": {"optical_permittivity": 4.45, "static_permittivity": 26.2, "mean_longitudinal_optical_phonon_meV": 64}, "masses_of_one_band_and_valley_in_HSE06": {"electron": {"density_of_states": 1.0, "harmonic_mean": 1.0}, "hole": {"density_of_states": 2.3, "harmonic_mean": 1.9}}}, "notes_on_the_results": {"notes_with_values_in_HSE06_unless_they_name_another_method": ["H_i(0) is never the lowest charge (a negative U), by at least 1.48 eV: +1 and -1 are equal at 3.32 eV from the valence band's edge.", "In HISS the carrier changes its orbital on the defect between the minima. The curves keep to one orbital, so barriers beyond that change are less sure."]}, "run_times": ["HSE06 relaxation and search for lower electronic states in our DFT code, 3 runs (121 atoms): 21 to 32 s each on one H200.", "HSE06 in our DFT code: both charges' relaxations, the points of both curves, and the searches for lower electronic states (121 atoms): 151 s on one H200.", "HSE06 relaxation of the perfect supercell, and band edges in the primitive cell, in our DFT code (120 atoms): 19 s on one H200.", "HSE06 electron–phonon couplings with the band edges in our DFT code (121 atoms): 107 s on one H200.", "DD-r²SCAN in our DFT code: both charges' relaxations, the points of both curves, and the searches for lower electronic states (121 atoms): 182 s on one H200.", "DD-r²SCAN relaxation of the perfect supercell, and band edges in the primitive cell, in our DFT code (120 atoms): 19 s on one H200.", "HISS in our DFT code: both charges' relaxations, the points of both curves, and the searches for lower electronic states (121 atoms): 193 s on one H200.", "HISS relaxation of the perfect supercell, and band edges in the primitive cell, in our DFT code (120 atoms): 31 s on one H200.", "r²SCAN in our DFT code: both charges' relaxations, the points of both curves, and the searches for lower electronic states (121 atoms): 719 s on 32 vCPUs (Intel Xeon).", "r²SCAN relaxation of the perfect supercell, and band edges in the primitive cell, in our DFT code (120 atoms): 18 s on 32 vCPUs (AMD EPYC)."]}